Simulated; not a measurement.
{"formula": "Ti3TaTe8", "space_group": "R-3m", "property": "optical response and colour of a metal", "method": {"name": "r²SCAN+rVV10", "program": "dft", "known_error": "In our tests on 21 metals, its reflectance near 633 nm missed the measured one by 4 percentage points in the median, but by 19 to 28 in copper, TiN and AuAl₂, and in an earlier test by 38 in VN."}, "notes": ["The spectrum is that of independent particles, without local fields or spin–orbit coupling. The free electrons' damping isn't calculated, but taken as 0.1 eV. The transitions between bands are smeared by 0.1 eV, and their lifetimes, which would smooth peaks and dips, are left out.", "A reflectance is a flat surface's at normal incidence, and the colour is that of its mirror reflection in daylight. They and ε are means over polarisations. The film is free-standing and has that mean ε, and the sunlight is AM1.5G. The sphere is far smaller than the wavelength, and a value for a range is a mean over photon energy. The dip is the lowest clear local minimum from 390 to 750 nm, and its place is only rough.", "Local fields would change ε most for light polarised perpendicular to its layers.", "The lowest plasmon is taken as the first energy at which ε₁ rises through zero with an ε₂ under 2, or under 5 if that zero is sharp. The strongest peak of energy loss can lie far higher. Over 8 eV ε₁ often grazes zero, so the plasmon can be many eV wide, and another zero could have counted. Its energy hasn't been tested against measurement."], "values": {"unscreened_plasma_energy_of_free_electrons_eV": 2.48, "least_unscreened_plasma_energy_over_polarisations_eV": 0.79, "polarisation_of_plasmon_and_onset": "across c", "lowest_plasmon_eV": 17.61, "interband_onset_eV": null, "reflectance_percent": {"450 nm": 32, "550 nm": 32, "633 nm": 27, "650 nm": 28}, "permittivity_at_633_nm": {"ε1": 5.1, "ε2": 4.7}, "dip_in_reflectance": {"wavelength_nm": 620, "reflectance_percent": 26}, "interband_ε2": {"0.5 eV": 16, "0.75 eV": 25, "1 eV": 17, "1.25 eV": 12, "1.5 eV": 8.3, "2 eV": 4.8, "3 eV": 8.6, "5 eV": 7.7}, "colour_CIELAB": {"L*": 62, "a*": -5, "b*": -2, "C*": 6}, "sunlight_absorbed_by_an_opaque_piece_percent": 57, "daylight_through_a_10_nm_film_percent": 51, "width_of_hyperbolic_range_eV": 0.24, "absorption_of_a_small_sphere_in_water_um2_per_um3": {"400 to 700 nm": 13, "700 to 1350 nm": 9.3}, "mean_interband_ε2_from_800_to_2500_nm": 16}, "structure": {"cell": {"a": 7.494, "c": 20.801}, "sites": [["Ti", "9d", 0.5, 0, 0.5], ["Ta", "3b", 0, 0, 0.5], ["Te", "6c", 0, 0, 0.2495], ["Te", "18h", 0.1655, 0.8345, 0.0831]], "relaxed_in": "r²SCAN+rVV10", "starting_structure": "a calculated one from the Alexandria database"}, "ground_state": {"method": "r²SCAN+rVV10", "program": "dft", "energy_above_hull_meV_per_atom": 16, "magnetic_order": "none"}, "notes_on_the_results": {"notes": ["The free electrons' plasma energy is 2.48 eV (3.0 across c and 0.8 along c). The plasmon is given for light polarised across c, where the crystal conducts best. That polarisation's ε₁ first rises through zero at 1.85 eV, but with an ε₂ of 5.2 that is too damped to count as a plasmon. The lowest zero that is sharp, or has little loss, is the plasmon at 17.61 eV.", "Up to 8 eV, the mean ε₂ of the transitions between bands has a local peak of 13 at 3.5 eV. For light polarised across c, the ε₂ of the transitions between bands is already over 1 at 0.3 eV, the lowest energy that is looked at, so no onset is given. A clear window, in which it stays under 1 just above the plasmon, is looked for only where the plasmon lies under 5 eV.", "At 633 nm, depending on the polarisation, it reflects 24% across c and 31% along c, a contrast of 7 points.", "Between 0.5 and 5 eV, a small sphere of it in water absorbs with its most prominent peak at 1.75 eV, where its cross-section for each volume is 21 μm² per μm³ and ε is −1.9 + 5.8i for the polarisation that absorbs most. By 5 eV that cross-section has risen further, to 59. The sphere's plasmon needs ε₁ near −3.5 and a small ε₂.", "From 0.3 eV, the lowest energy that is looked at, to 0.54 eV the crystal is hyperbolic: ε₁ is negative for one polarisation and positive for another, and in both larger in size than ε₂. The loss matters least at 0.40 eV, where ε is −96 + 44i across c and 12 + 2.9i along c. Its upper end is set by the negative ε₁, and just beyond it ε is −27 + 30i across c."]}, "run_times": {"this_property": ["r²SCAN+rVV10 single point with independent-particle optics (12 atoms, 6×6×6 k-mesh, 202 bands, k·p interpolation between the k-points): 3.1 min on 4 vCPUs (AMD EPYC)."]}}